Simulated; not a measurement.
{"formula": "Na2S5", "space_group": "Pnma", "property": "electric field gradients and quadrupole couplings", "method": {"name": "r²SCAN", "program": "dft", "known_error": "In our tests on 74 crystals, 83 quadrupole couplings of various elements lay typically 10% from the measured ones, and within 25% four times in five, though small ones can be far off."}, "notes": ["The gradients are for atoms at rest. Vzz is the tensor's principal value of largest size. A coupling is the size of eQVzz/h, for the isotope's tabulated quadrupole moment Q (Stone, IAEA, INDC(NDS)-0833, 2021). A site's number counts its element's sites in the structure's order.", "The remaining notes are on the crystal's structure and ground state.", "The gap in r²SCAN is typically 20 to 30% too narrow, by our tests."], "structure": {"cell": {"a": 7.689, "b": 14.558, "c": 5.806}, "sites": [["Na", "4a", 0, 0, 0], ["Na", "4c", 0.0542, 0.25, 0.2085], ["S", "4c", 0.3591, 0.25, 0.7252], ["S", "8d", 0.0424, 0.6342, 0.3877], ["S", "8d", 0.2031, 0.6027, 0.6617]], "relaxed_in": "r²SCAN", "starting_structure": "a measured one from the Crystallography Open Database"}, "values": {"sites": {"Na1": {"Vzz_1e21_V_per_m2": 0.7, "asymmetry": 0.66, "Vzz_axis": "towards a neighbouring S", "isotope": "23Na", "quadrupole_coupling_size_MHz": 1.75, "highest_NQR_line_MHz": 0.938}, "Na2": {"Vzz_1e21_V_per_m2": 0.55, "asymmetry": 0.36, "Vzz_axis": "along c", "isotope": "23Na", "quadrupole_coupling_size_MHz": 1.39, "highest_NQR_line_MHz": 0.712}, "S1": {"Vzz_1e21_V_per_m2": -25.5, "asymmetry": 0.53, "isotope": "33S", "quadrupole_coupling_size_MHz": 42.8, "highest_NQR_line_MHz": 22.4}, "S2": {"Vzz_1e21_V_per_m2": -26.4, "asymmetry": 0.57, "isotope": "33S", "quadrupole_coupling_size_MHz": 44.2, "highest_NQR_line_MHz": 23.3}, "S3": {"Vzz_1e21_V_per_m2": 28.4, "asymmetry": 0.15, "isotope": "33S", "quadrupole_coupling_size_MHz": 47.7, "highest_NQR_line_MHz": 24.0}}}, "ground_state": {"method": "r²SCAN", "program": "dft", "energy_above_hull_meV_per_atom": 0, "magnetic_order": "none"}, "run_times": {"this_property": ["r²SCAN single point with electric field gradients (28 atoms, 60 k-points): 12 s on 16 vCPUs (AMD EPYC)."]}}